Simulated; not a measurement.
{"formula": "La2Cu3Ga", "space_group": "Pmm2", "property": "relaxed structure and formation energy", "method": {"name": "r²SCAN", "program": "dft", "known_error": "On alloys and other crystals with few anions or none in our tests, it missed measured formation enthalpies by 0.05 eV per atom and volumes by 1.5% on average. Its competing phases and elements may have used any of our builds. Put on one zero, their energies agreed within 0.13 meV per atom in nine of ten, but about one magnetic run in fifty ended in another state."}, "notes": ["The hull is built from a list of measured and predicted phases of these elements, in the same method. Most of those were relaxed by a learned potential and then loosely by DFT, which in a few left the potential's cell as it was.", "In our tests the cohesive energies of 22 transition metals missed by 0.4 eV per atom on average, and a compound carries its elements' errors in proportion.", "The states at the Fermi level are averaged over about 0.1 eV.", "A label such as La1 counts that element's sites, in the structure's order.", "The formation energy is relative to double hcp La, fcc Cu and α-Ga."], "structure": {"cell": {"a": 3.853, "b": 4.362, "c": 7.624}, "sites": [["La", "1a", 0, 0, 0], ["La", "1b", 0, 0.5, 0.4861], ["Cu", "1c", 0.5, 0, 0.3297], ["Cu", "1c", 0.5, 0, 0.6615], ["Cu", "1d", 0.5, 0.5, 0.1562], ["Ga", "1d", 0.5, 0.5, 0.8204]], "relaxed_in": "r²SCAN", "before_relaxation": {"source": "a guess, made by putting other elements into a known structure and scaling its cell", "space_group": "Pmm2", "cell": {"a": 3.611, "b": 4.521, "c": 7.983}, "sites": [["La", "1a", 0, 0, 0], ["La", "1b", 0, 0.5, 0.4872], ["Cu", "1c", 0.5, 0, 0.3339], ["Cu", "1c", 0.5, 0, 0.6756], ["Cu", "1d", 0.5, 0.5, 0.1412], ["Ga", "1d", 0.5, 0.5, 0.8196]]}}, "values": {"formation_energy_eV_per_atom": -0.327, "energy_above_hull_meV_per_atom": 24, "cohesive_energy_eV_per_atom": 4.06, "band_gap_eV": 0.0, "states_at_fermi_level_per_eV_per_atom": 0.58, "unenhanced_sommerfeld_coefficient_mJ_per_K2_per_mol_of_atoms": 1.37, "density_g_per_cm3": 6.97, "volume_Å3_per_atom": 21.36, "magnetic_order": "none", "dimensions_of_bonding": 3, "is_polar": true, "nearest_neighbours_Å": {"Cu–Ga": 2.5, "Cu–Cu": 2.53, "La–Cu": 3.14}, "neighbours": {"La1": "8 Cu (4 at 3.14, 2 at 3.17 and 2 at 3.22 Å), 4 Ga at 3.22 Å and 2 La at 3.85 Å", "La2": "10 Cu (4 at 3.15, 2 at 3.17 and 4 at 3.20 Å), 2 Ga at 3.20 Å and 2 La at 3.85 Å", "Cu1": "3 Cu (1 at 2.53 and 2 at 2.55 Å) and 6 La (4 at 3.15 and 2 at 3.17 Å)", "Cu2": "2 Ga at 2.50 Å, 1 Cu at 2.53 Å and 6 La (4 at 3.20 and 2 at 3.22 Å)", "Cu3": "2 Cu at 2.55 Å, 1 Ga at 2.56 Å and 6 La (4 at 3.14 and 2 at 3.17 Å)", "Ga": "3 Cu (2 at 2.50 and 1 at 2.56 Å) and 6 La (2 at 3.20 and 4 at 3.22 Å)"}, "shortest_distances_of_other_pairs_Å": {"Ga–Ga": 3.85}, "lowest_mixture_of_other_formulas": [{"formula": "LaCu2", "space_group": "P6/mmm", "share_of_atoms": 0.75, "formation_energy_eV_per_atom": -0.195, "structure_is_from": "the Materials Project"}, {"formula": "LaGa2", "space_group": "P6/mmm", "share_of_atoms": 0.25, "formation_energy_eV_per_atom": -0.819, "structure_is_from": "the Materials Project"}], "energy_above_that_mixture_meV_per_atom": 24}, "notes_on_the_results": {"notes": ["DFT reaches this structure both by itself and after a learned potential has taken the relaxation's first steps. No distortion of lower symmetry was looked for, except any that an order of spins or orbitals brings, so the crystal may be unstable against one.", "Another structure of this formula, one from Alexandria in space group Fmmm, lies 14 meV per atom above the crystal.", "No lower state came from starting with parallel or opposed spins."]}, "run_times": {"relaxation_and_ground_state": ["The learned potential PET-MAD, first guess at the structure, which DFT may not use (6 atoms): 10 s on 4 vCPUs (AMD EPYC).", "r²SCAN single point, 11 runs: from 8 s (6 atoms, 252 k-points, light settings) to 2.2 min (12 atoms, 128 k-points, spin-polarised, light settings) on 4 vCPUs, summing to 6.0 min.", "r²SCAN single point, 2 runs (12 atoms, spin-polarised, light settings): 10 s (126 k-points) and 25 s (128 k-points) on 16 vCPUs.", "r²SCAN relaxation, 2 runs (6 atoms): 19 s (120 k-points, 5 steps) and 37 s (320 k-points, 6 steps) on 4 vCPUs (Intel Xeon).", "r²SCAN single point with band energies (6 atoms, 336 k-points, bands at 296 k-points): 13 s on 16 vCPUs (Intel Xeon).", "Together these used 41 vCPU-minutes."]}}